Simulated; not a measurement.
{"formula": "Mg4IrIn", "space_group": "C2/c", "property": "relaxed structure and formation energy", "method": {"name": "r²SCAN", "program": "dft", "known_error": "On alloys and other crystals with few anions or none in our tests, it missed measured formation enthalpies by 0.05 eV per atom and volumes by 1.5% on average. Its competing phases and elements may have used any of our builds. Put on one zero, their energies agreed within 0.13 meV per atom in nine of ten, but about one magnetic run in fifty ended in another state."}, "notes": ["A learned potential took the relaxation's first steps, and DFT finished it. No distortion of lower symmetry was looked for, except any that an order of spins or orbitals brings, so the crystal may be unstable against one.", "The values with spin–orbit coupling rest on a further run, with no atom moved and the spins started along c. All the others leave it out.", "The hull is built from a list of measured and predicted phases of these elements, in the same method. Most of those were relaxed by a learned potential and then loosely by DFT, which in a few left the potential's cell as it was.", "In our tests the cohesive energies of 22 transition metals missed by 0.4 eV per atom on average, and a compound carries its elements' errors in proportion.", "The states at the Fermi level are averaged over about 0.1 eV.", "A label such as Mg1 counts that element's sites, in the structure's order.", "The formation energy is relative to hcp Mg, fcc Ir and tetragonal In.", "Our list of phases has no other structure of this formula, so none was compared.", "r²SCAN can give a metal moments that are too large, or that the real one lacks, and can choose the wrong order."], "caution": "Some of these results are doubtful; see the notes after them.", "structure": {"cell": {"a": 8.149, "b": 12.458, "c": 5.348, "beta": 109.53}, "sites": [["Mg", "8f", 0.1144, 0.1722, 0.0606], ["Mg", "8f", 0.2175, 0.4237, 0.354], ["Ir", "4e", 0, 0.0021, 0.25], ["In", "4e", 0, 0.6288, 0.25]], "relaxed_in": "r²SCAN", "before_relaxation": {"source": "a calculated one from the Alexandria database", "space_group": "C2/c", "cell": {"a": 8.193, "b": 12.359, "c": 5.521, "beta": 110.43}, "sites": [["Mg", "8f", 0.1112, 0.1725, 0.0596], ["Mg", "8f", 0.2225, 0.4204, 0.3553], ["Ir", "4e", 0, 0.0023, 0.25], ["In", "4e", 0, 0.6239, 0.25]]}}, "values": {"formation_energy_eV_per_atom": -0.218, "energy_above_hull_meV_per_atom": 70, "cohesive_energy_eV_per_atom": 2.95, "band_gap_eV": 0.0, "states_at_fermi_level_per_eV_per_atom": 0.35, "unenhanced_sommerfeld_coefficient_mJ_per_K2_per_mol_of_atoms": 0.82, "density_g_per_cm3": 5.25, "volume_Å3_per_atom": 21.32, "magnetic_order": "antiferromagnetic", "kind_of_order_is_decided_in_this_method": true, "net_moment_μB_per_formula_unit": 0.0, "formation_energy_with_spin_orbit_eV_per_atom": -0.219, "band_gap_with_spin_orbit_eV": 0.0, "states_at_fermi_level_with_spin_orbit_per_eV_per_atom": 0.42, "dimensions_of_bonding": 3, "is_polar": false, "nearest_neighbours_Å": {"Mg–Ir": 2.65, "Mg–In": 2.96}, "neighbours": {"Mg1": "2 Ir at 2.65 and 2.70 Å, 2 In at 2.96 and 3.01 Å and 8 Mg at 3.17 to 3.48 Å", "Mg2": "2 Ir at 2.72 Å (59° apart), 3 In (1 at 3.05, 1 at 3.19 and 1 at 3.25 Å) and 8 Mg at 3.20 to 3.48 Å", "Ir": "8 Mg (2 at 2.65, 2 at 2.70 and 4 at 2.72 Å) and 2 Ir at 2.67 Å", "In": "10 Mg at 2.96 to 3.25 Å"}, "lowest_mixture_of_other_formulas": [{"formula": "Mg6IrIn2", "space_group": "P-62m", "share_of_atoms": 0.6, "formation_energy_eV_per_atom": -0.241, "structure_is_by_analogy": true}, {"formula": "Mg3Ir", "space_group": "P6_3cm", "share_of_atoms": 0.267, "formation_energy_eV_per_atom": -0.35, "structure_is_from": "the Materials Project"}, {"formula": "Mg2IrIn", "space_group": "P6_3/mmc", "share_of_atoms": 0.133, "formation_energy_eV_per_atom": -0.379, "structure_is_from": "OQMD"}], "energy_above_that_mixture_meV_per_atom": 70}, "notes_on_the_results": {"notes": ["The moments vanish in a run with spin–orbit coupling, so the magnetic order that is given may exist only without it."]}, "run_times": {"relaxation_and_ground_state": ["The learned potential PET-MAD, first guess at the structure, which DFT may not use (12 atoms): 11 s on 4 vCPUs (Intel Xeon).", "r²SCAN single point, 2 runs (12 atoms): 9 s (147 k-points, light settings) and 18 s (36 k-points, spin-polarised) on 4 vCPUs (AMD EPYC).", "r²SCAN single point, 15 runs (spin-polarised): from 10 s (12 atoms, 160 k-points, light settings) to 3.3 min (24 atoms, 180 k-points) on 16 vCPUs, summing to 8.0 min.", "r²SCAN relaxation, 2 runs (12 atoms, spin-polarised): 20 s (175 k-points, 4 steps) and 21 s (360 k-points, 3 steps) on 16 vCPUs (AMD EPYC).", "r²SCAN single point (12 atoms, 147 k-points, spin-polarised, light settings): 42 s on 16 vCPUs (AMD EPYC).", "r²SCAN single point with band energies (24 atoms, 180 k-points, bands at 248 k-points, spin-polarised): 6.5 min on 16 vCPUs (AMD EPYC).", "r²SCAN single point with density of states (24 atoms, 40 k-points, 320-point k-mesh for the density of states, spin-polarised): 50 s on 16 vCPUs (AMD EPYC).", "r²SCAN+SOC single point with density of states, 2 runs (24 atoms, 40 k-points, 320-point k-mesh for the density of states): 5.2 to 6.0 min each on 16 vCPUs (Intel Xeon).", "r²SCAN+SOC single point with density of states (24 atoms, 40 k-points, 320-point k-mesh for the density of states): 39 min on 32 vCPUs (Intel Xeon).", "Together these used 28 vCPU-hours."]}}